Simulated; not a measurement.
{"subject": "A step of wet etching: the Si–H bond of Si–H on the dimer of a nine-atom cage cut from Si(100) and capped with H, attacked in water by H₂O₂ with HCl, as an oxidant, with 3 further water molecules", "context": "The cluster is a free molecule that stands for one site of silicon, with no lattice to hold it. The etchant is met in the SC-2 clean. Clusters and etchants are crossed systematically, so this needn't be a workable etch, and one step's rate isn't a film's etch rate.", "cluster_smiles": "[SiH2]1[SiH]2[SiH2][SiH]3[SiH2][SiH]1[SiH2][Si:1]3([H:2])[SiH2]2", "etchant_smiles": "[OH:3][OH:4].Cl", "numbered_atoms": "1 is the centre, 2 leaves it, and 3 or an atom like it attacks, and parts from 4. Protons on N, O, S and halogens are free to move, so the names are of the starting forms.", "total_charge": 0, "method": {"search": "A learned potential (OrbMol-v2), with a correction for the solvent that we fitted to DFT, searched at random for the complexes, intermediates and saddles, with protons passing directly or by way of the other molecules. It kept only paths on which the named etchant breaks the named bond, though a water may bind the centre too, and which leave the cluster's other bonds whole. So an attack by another of the molecules, on another bond or on a capping group may be faster. Most of that search ran on a quicker network that we taught to copy the potential, which then refined the lowest. A further search sought only a 1,2-shift, in which the oxidant's O binds one end of the bond, and the other end moves on to it as the oxidant splits. All structures are closed shells, so no path by way of radicals, or of the solid's own electrons and holes, was searched.", "structures_and_vibrations": "B3LYP-D4 in PySCF, in a C-PCM continuum of water with SMD's radii (but at least 2 Å for metals), then converged the lowest candidates, followed each saddle downhill to both its ends by relaxations in short steps, and gave the vibrations, by differences of its forces. Its basis is def2-SVP on H to F, and def2-TZVP on heavier atoms without the main groups' f functions, with diffuse functions on N, chalcogens and halogens. Every structure, vibration and energy here is from DFT or beyond. ", "energies": "Final energies are single points by PySCF, in the def2-TZVPD basis with density fitting, in SMD's continuum of water at 25 °C, with SMD18's radii for Br and I and at least 2 Å for each metal. Elements past Kr have def2's scalar-relativistic core potentials, and there is no other relativity, no spin–orbit coupling and no counterpoise correction. The second continuum is C-PCM, with 1.2 times the van der Waals radii (1.32 Å for H, and at least 2.4 Å for metals) and no surface tensions. The values in a vacuum are on the same structures. There most ions with two or more negative charges don't bind their last electrons, which only the basis holds in. CCSD(T) is a composite estimate of its basis limit in a vacuum, with ωB97M-V's solvation energy added: Hartree–Fock in quadruple zeta, MP2's correlation extrapolated from triple and quadruple zeta (both by PySCF), and Psi4's DLPNO-CCSD(T) less its local MP2 in triple zeta, with its normal cut-offs, but for a tight one on pairs and looser ones on triples. The bases are jun-cc-pV(n+d)Z for H, B to F and Al to Cl, cc-pwCVnZ for the d block, and aug-cc-pwCVnZ less its highest diffuse shell for the heavier p block, with core potentials from Cu on. The d block's outer cores and the heavier p block's d shells are correlated, and other cores are frozen. On 14 small reactions of ours, the local approximation was 0.014 eV (0.6% of their mean size) from canonical CCSD(T) on average, and at most 0.04 eV (3%), and bound every complex a little too weakly.", "charges_and_bond_orders": "Charges, Wiberg's bond orders (both in intrinsic atomic orbitals) and frontier levels are ωB97M-V's in SMD. Atoms are numbered by their lines in that point's own structure, and angles are in degrees.", "free_energies": "A free energy adds to each method's energy the zero-point and thermal terms of a rigid rotor and harmonic oscillator, with Grimme's free-rotor entropy for soft modes, at 1 mol/L. Each state is the lowest arrangement that was found for it, with no symmetry number or entropy of conformers, so values are for one bond. Changes of conformer and of hydrogen bonds, the moves of protons away from an intermediate's centre or within the reactants' and products' complexes, and a metal's uptake of water are all taken to be fast.", "barriers_and_rates": "The barrier is the largest rise in free energy along the path, from the separate reactants, their complex, or any intermediate that is reached before that rise's top. B3LYP-D4, with estimated thermal terms, judges which minima off the path are so reached. But where such a minimum seemed deep enough to raise the barrier, and its way in lay within about 30 kJ/mol of that top, ωB97M-V at 25 °C settles it for all methods. Every method's barrier is along the path that is lowest by ωB97M-V, which needn't be its own lowest. Rates are Eyring's, with no tunnelling or recrossing. The continuum is that of pure water at 25 °C at every temperature, which is a rough stand-in for a hot or concentrated bath, and its own entropy is counted in the energy. Bringing molecules together costs a gas's entropy here, so a barrier from the separate reactants probably grows too fast with temperature, by roughly 15 kJ/mol in 100 K, and these rates give no reliable activation energy."}, "known_errors": "These calculations missed their check against measurements, in every method. On 31 measured rates of molecules in water, ωB97M-V's barriers are 13 kJ/mol (17%) off on average, which is over a hundredfold in rate. It orders 49 of 53 clearly different pairs of molecules' rates rightly, but its differences are about as far off as the measured ones are large. Against 19 etch rates of Si, Ge and their compounds, each taken as one site's barrier, it's 27 kJ/mol (30%) off, and orders only 16 of 21 clear pairs rightly, so it doesn't predict selectivities. Its 22 activation energies are 30 kJ/mol (51%) too low on average. No molecule tested an oxidation, fluoride's attack on Si, or any bond of Si or Ge but Si–O, and nothing tested HfO₂, ZrO₂, a low-k film or any III–V compound but AlN. For Si–Si and Si–H bonds, ωB97M-V's barriers are 4 kJ/mol (5%) off on average against five etch rates of silicon, in baths with no oxidant. In our oxidations by peroxides, ωB97M-V is on average 14 kJ/mol (about 12% of the barrier) above CCSD(T) at 100 highest saddles whose O–O is over 1.7 Å, by up to 49, but on average level with it at 292 shorter ones. So a barrier with a long O–O is probably too high, and its choice between two mechanisms with unlike O–O lengths is unreliable. The products' complex is the lowest oxidised form that was found, which may lie further steps beyond the last saddle. In our own tests, three new searches in place of the one, with an earlier and less thorough way of following them up, moved 102 barriers by 4 kJ/mol (6%) on average, 13 of them by over 10, and by at most 26. Converging and vibrating the structures again in a triple-zeta basis on every atom moved 21 smaller cases' barriers by 1.2 kJ/mol (1.4%) on average, and by at most 4. The forces leave out the grid's response. Adding it, on a finer grid, moved 34 structures' free energies by 0.3 kJ/mol on average (0.4% of a typical barrier), and by at most 3.", "separate_reactants": {"about": "The zero of every level is the cluster alone at 1 mol/L, and the etchant together with its waters at 1 mol/L, each in the continuum. That leaves out the coming together of Cl⁻, H₃O⁺ and H₂O₂ from a dilute bath, whose free energy is +42 kJ/mol by ωB97M-V at 1 mol/L, from three waters round each.", "cluster": {"centre": "Si8", "centre's_charge": 0.04, "centre's_neighbours": [{"atoms": "Si8–H21", "group": "H, which leaves", "length_ang": 1.489, "bond_order": 0.96, "charge": -0.08}, {"atoms": "Si8–Si4", "group": "SiH(Si)(Si)", "length_ang": 2.376, "bond_order": 0.98, "charge": 0.05, "angle_from_the_leaving_atom": 114}, {"atoms": "Si8–Si7", "group": "SiH₂(Si)", "length_ang": 2.353, "bond_order": 0.99, "charge": 0.24, "angle_from_the_leaving_atom": 114}, {"atoms": "Si8–Si9", "group": "SiH₂(Si)", "length_ang": 2.353, "bond_order": 0.99, "charge": 0.24, "angle_from_the_leaving_atom": 114}], "highest_filled_eV": -8.945, "lowest_empty_eV": 0.28}, "etchant_with_its_waters": {"molecules": "H₂O₂ + Cl⁻ + H₃O⁺ + 2 H₂O", "highest_filled_eV": -9.955}}, "mechanism": "oxidation in one step", "lowest_path_found": [{"point": "the reactants' complex", "molecules": "Si₉H₁₄ + H₂O₂ + Cl⁻ + H₃O⁺ + 2 H₂O", "free_energy_at_25_C_kJ_per_mol": {"ωB97M-V": 23.8, "PBE0-D3(BJ)": 27.0, "r²SCAN-D4": 28.5, "LC-ωPBE-D3(BJ)": 23.9, "ωB97M-V in C-PCM": 31.1}, "energy_without_thermal_terms_by_ωB97M-V_kJ_per_mol": -30.3, "centre": "Si8", "centre's_charge": 0.06, "centre's_neighbours": [{"atoms": "Si8–H9", "group": "H, which leaves", "length_ang": 1.486, "bond_order": 0.96, "charge": -0.08}, {"atoms": "Si8–Si4", "group": "SiH(Si)(Si)", "length_ang": 2.372, "bond_order": 0.98, "charge": 0.06, "angle_from_the_leaving_atom": 114}, {"atoms": "Si8–Si7", "group": "SiH₂(Si)", "length_ang": 2.358, "bond_order": 0.98, "charge": 0.23, "angle_from_the_leaving_atom": 113}, {"atoms": "Si8–Si10", "group": "SiH₂(Si)", "length_ang": 2.353, "bond_order": 0.99, "charge": 0.24, "angle_from_the_leaving_atom": 115}]}, {"point": "saddle 1", "what": "Between the two ends of its descents, Si8–O11 forms, H9–O12 forms, Si8–H9 breaks, O11–O12 breaks and H31 moves from O16 to O12.", "unstable_mode_per_cm": "795i", "that_mode_mostly_changes": ["Si8–H9", "O11–O12", "Si8–O11"], "free_energy_at_25_C_kJ_per_mol": {"ωB97M-V": 134.6, "PBE0-D3(BJ)": 111.6, "r²SCAN-D4": 79.2, "LC-ωPBE-D3(BJ)": 154.8, "ωB97M-V in C-PCM": 133.6}, "energy_without_thermal_terms_by_ωB97M-V_kJ_per_mol": 91.4, "centre": "Si8", "centre's_charge": 0.09, "centre's_neighbours": [{"atoms": "Si8–H9", "group": "H, which leaves", "length_ang": 1.57, "bond_order": 0.68, "charge": 0.0}, {"atoms": "Si8–Si4", "group": "SiH(Si)(Si)", "length_ang": 2.368, "bond_order": 0.97, "charge": 0.07, "angle_from_the_leaving_atom": 113}, {"atoms": "Si8–Si7", "group": "SiH₂(Si)", "length_ang": 2.352, "bond_order": 0.97, "charge": 0.25, "angle_from_the_leaving_atom": 109}, {"atoms": "Si8–Si10", "group": "SiH₂(Si)", "length_ang": 2.347, "bond_order": 0.99, "charge": 0.26, "angle_from_the_leaving_atom": 113}, {"atoms": "Si8–O11", "group": "OH(O)", "length_ang": 2.928, "bond_order": 0.11, "charge": -0.38, "hydrogen_bonds_accepted": 0, "angle_from_the_leaving_atom": 13}], "other_changing_bonds": [{"atoms": "O11–O12", "length_ang": 1.721, "bond_order": 0.68}, {"atoms": "O12–H31", "length_ang": 1.044, "bond_order": 0.62}, {"atoms": "O16–H31", "length_ang": 1.486, "bond_order": 0.22}]}, {"point": "the products' complex", "molecules": "Si₉H₁₄O + H₃O⁺ + Cl⁻ + 3 H₂O", "free_energy_at_25_C_kJ_per_mol": {"ωB97M-V": -391.6, "PBE0-D3(BJ)": -392.5, "r²SCAN-D4": -391.4, "LC-ωPBE-D3(BJ)": -395.8, "ωB97M-V in C-PCM": -388.8}, "energy_without_thermal_terms_by_ωB97M-V_kJ_per_mol": -452.2, "centre": "Si8", "centre's_charge": 0.53, "centre's_neighbours": [{"atoms": "Si8–H9", "group": "H(O), which leaves", "length_ang": 2.871, "bond_order": 0, "charge": 0.4}, {"atoms": "Si8–Si4", "group": "SiH(Si)(Si)", "length_ang": 2.384, "bond_order": 0.93, "charge": -0.0}, {"atoms": "Si8–Si7", "group": "SiH₂(Si)", "length_ang": 2.355, "bond_order": 0.97, "charge": 0.21}, {"atoms": "Si8–Si10", "group": "SiH₂(Si)", "length_ang": 2.356, "bond_order": 0.95, "charge": 0.2}, {"atoms": "Si8–O11", "group": "OH", "length_ang": 1.681, "bond_order": 0.73, "charge": -0.85, "hydrogen_bonds_accepted": 0}]}], "barrier": {"at_25_C_kJ_per_mol": {"ωB97M-V": 134.6, "PBE0-D3(BJ)": 111.6, "r²SCAN-D4": 79.2, "LC-ωPBE-D3(BJ)": 154.8, "ωB97M-V in C-PCM": 133.6}, "range_over_the_methods_kJ_per_mol": 75.6, "that_range_as_percent_of_ωB97M-V's_barrier": 56, "by_ωB97M-V_it_runs": "from the separate reactants to saddle 1", "its_parts_by_ωB97M-V_kJ_per_mol": {"energy_in_a_vacuum": 53.8, "the_continuum": 37.6, "zero_point_energy": -8.5, "thermal_enthalpy": 4.1, "minus_T_times_entropy": 47.5}, "the_same_rise_by_the_structures'_B3LYP-D4_kJ_per_mol": 110.1}, "rates": [{"celsius": 25, "barrier_by_ωB97M-V_kJ_per_mol": 134.6, "log10_of_the_rate_per_second_with_1_mol_per_L_of_etchant_with_its_parts_together": {"ωB97M-V": -10.8, "PBE0-D3(BJ)": -6.8, "r²SCAN-D4": -1.1, "LC-ωPBE-D3(BJ)": -14.3, "ωB97M-V in C-PCM": -10.6}}, {"celsius": 80, "barrier_by_ωB97M-V_kJ_per_mol": 144.1, "log10_of_the_rate_per_second_with_1_mol_per_L_of_etchant_with_its_parts_together": {"ωB97M-V": -8.5, "PBE0-D3(BJ)": -5.1, "r²SCAN-D4": -0.3, "LC-ωPBE-D3(BJ)": -11.4, "ωB97M-V in C-PCM": -8.3}}], "net_reaction": {"about": "That bond's reaction with the neutral reagent, between separate molecules in the continuum with no explicit water, each at 1 mol/L but for water, which is pure. The path's own products may differ from these, as by taking up water. Against eight measured equilibria, ωB97M-V's net reactions are 28 kJ/mol (109%) too favourable for the four in which HF replaces a borate's OH, and 6 (47%) off on average for the rest.", "smiles": "OO + [SiH2]1[SiH]2[SiH2][SiH]3[SiH2][SiH]1[SiH2][SiH]3[SiH2]2 >> O + O[Si]12[SiH2][SiH]3[SiH2][SiH]([SiH2][SiH]1[SiH2]3)[SiH2]2", "free_energy_at_25_C_kJ_per_mol": {"ωB97M-V": -394.5, "PBE0-D3(BJ)": -389.0, "r²SCAN-D4": -391.5, "LC-ωPBE-D3(BJ)": -395.1, "CCSD(T)": -404.3, "ωB97M-V in C-PCM": -392.0}, "energy_without_thermal_terms_by_ωB97M-V_kJ_per_mol": -411.3}, "other_saddles_or_held_points": {"about": "These are the structures' own B3LYP-D4 energies, with no thermal terms, above the reactants' complex. None is on the paths above.", "list": [{"between": ["the reactants' complex", "the products' complex"], "is_a_saddle": true, "energy_kJ_per_mol": 104.5, "changing_bonds_ang": ["Si–H 1.54", "Si–O 1.93", "H–O 1.83", "O–O 1.64", "O–H 1.52", "O–H 1.04", "O–H 1.48", "O–H 1.04"]}]}, "starts_in_the_search": 11094, "series": ["Si–H on cages cut from silicon, in which what changes is the site", "Si–H on the dimer of a nine-atom cage cut from Si(100) and capped with H with each etchant"], "structures_ang": {"the separate cluster": ["Si 0.179 0.973 -2.211", "Si -1.474 -0.580 -1.582", "Si -2.588 0.202 0.332", "Si -0.836 0.200 1.903", "Si 0.384 2.157 1.434", "Si 1.636 1.467 -0.430", "Si 2.528 -0.532 0.420", "Si 0.584 -1.581 1.232", "Si -0.446 -2.489 -0.679", "H 0.963 0.425 -3.353", "H -0.476 2.228 -2.677", "H -2.379 -0.870 -2.729", "H -3.673 -0.747 0.709", "H -3.185 1.555 0.165", "H -1.294 0.101 3.315", "H 1.299 2.521 2.551", "H -0.507 3.316 1.160", "H 2.668 2.452 -0.860", "H 3.221 -1.360 -0.605", "H 3.495 -0.233 1.513", "H 0.843 -2.577 2.307", "H 0.540 -3.127 -1.593", "H -1.480 -3.500 -0.323"], "the reactants' complex": ["Si 1.788 -2.553 -2.838", "Si 0.483 -0.646 -2.377", "Si 1.488 0.406 -0.536", "Si 1.056 -1.156 1.168", "Si 2.807 -2.707 0.881", "Si 2.009 -3.944 -0.951", "Si -0.117 -4.469 -0.104", "Si -0.897 -2.332 0.516", "H -1.958 -2.390 1.555", "Si -1.574 -1.407 -1.540", "O -0.924 3.733 -1.094", "O -1.796 2.597 -1.180", "Cl -1.895 1.033 1.479", "O -3.136 3.810 2.238", "O 0.380 2.861 2.586", "O -0.906 4.699 1.376", "H 3.141 -2.131 -3.299", "H 1.165 -3.333 -3.946", "H 0.377 0.211 -3.592", "H 2.956 0.552 -0.745", "H 0.936 1.759 -0.276", "H 1.006 -0.580 2.537", "H 4.118 -2.045 0.635", "H 2.963 -3.615 2.052", "H 2.842 -5.134 -1.287", "H -1.009 -5.138 -1.091", "H 0.033 -5.377 1.069", "H -2.583 -0.324 -1.431", "H -2.136 -2.470 -2.421", "H -0.050 3.373 -1.342", "H -1.732 2.159 -0.284", "H -0.219 2.131 2.291", "H -3.908 4.020 1.687", "H -2.926 2.863 2.045", "H -0.289 4.034 1.875", "H 1.249 2.651 2.208", "H -1.853 4.460 1.718", "H -0.892 4.395 0.417"], "saddle 1": ["Si 2.667 -3.667 -0.656", "Si 0.629 -3.246 0.447", "Si 1.050 -1.970 2.376", "Si 1.871 0.021 1.427", "Si 4.115 -0.466 0.887", "Si 3.860 -1.687 -1.104", "Si 2.504 -0.178 -2.301", "Si 0.817 0.125 -0.691", "H 0.084 1.488 -0.954", "Si -0.598 -1.739 -0.875", "O -1.029 2.391 -0.864", "O -2.268 3.584 -0.893", "Cl -1.652 1.044 1.844", "O -2.544 4.029 1.632", "O -4.271 0.213 0.343", "O -4.216 2.114 -1.558", "H 2.395 -4.380 -1.935", "H 3.514 -4.555 0.188", "H -0.087 -4.526 0.709", "H -0.189 -1.776 3.172", "H 2.078 -2.602 3.248", "H 1.716 1.244 2.252", "H 4.899 0.772 0.620", "H 4.796 -1.231 1.966", "H 5.140 -1.999 -1.800", "H 3.256 1.078 -2.566", "H 1.970 -0.706 -3.583", "H -0.707 -2.176 -2.293", "H -1.959 -1.505 -0.334", "H -1.295 1.966 0.014", "H -3.092 2.999 -1.158", "H -3.451 0.410 0.856", "H -1.887 4.643 1.997", "H -2.266 3.134 1.943", "H -2.380 3.843 0.095", "H -4.116 -0.666 -0.037", "H -5.064 2.585 -1.539", "H -4.290 1.392 -0.873"], "the products' complex": ["Si 3.338 -2.907 -0.666", "Si 1.316 -3.828 0.110", "Si 0.776 -2.841 2.170", "Si 0.428 -0.606 1.523", "Si 2.579 0.320 1.312", "Si 3.243 -0.559 -0.763", "Si 1.384 0.085 -2.048", "Si -0.376 -0.737 -0.717", "H -1.765 1.631 -1.558", "Si -0.488 -3.045 -1.179", "O -1.786 0.126 -1.020", "O -1.793 2.631 -1.718", "Cl -3.797 0.632 1.185", "O -1.657 2.760 2.160", "O -0.177 3.488 0.031", "O -4.070 3.164 -0.657", "H 3.644 -3.441 -2.023", "H 4.443 -3.323 0.243", "H 1.410 -5.314 0.154", "H -0.470 -3.450 2.715", "H 1.847 -2.970 3.195", "H -0.460 0.145 2.447", "H 2.513 1.806 1.213", "H 3.477 -0.039 2.442", "H 4.530 -0.007 -1.270", "H 1.330 1.570 -2.151", "H 1.373 -0.487 -3.421", "H -0.367 -3.345 -2.632", "H -1.755 -3.648 -0.677", "H -2.467 0.189 -0.291", "H -2.716 2.913 -1.365", "H 0.656 2.991 0.014", "H -2.303 2.069 1.884", "H -1.134 2.338 2.860", "H -1.094 3.017 -1.047", "H -0.650 3.201 0.860", "H -4.134 2.381 -0.057", "H -4.828 3.092 -1.258"]}, "run_times": ["search by a learned potential (OrbMol-v2) plus a model of solvation, 2 runs (38 atoms): 490 to 731 s each on 32 vCPUs (AMD EPYC, Intel Xeon).", "convergence of saddles, with the descents to their ends, by B3LYP-D4 in C-PCM water, in PySCF, 3 runs (38 atoms): 3,127 to 7,272 s each on 16 vCPUs (AMD EPYC, Intel Xeon).", "relaxation of the lowest candidates by B3LYP-D4 in C-PCM water, in PySCF, 5 runs (23 to 38 atoms): 46 to 1,935 s each on 16 vCPUs (AMD EPYC, Intel Xeon).", "vibrations by B3LYP-D4 in C-PCM water, in PySCF, 8 runs (23 to 38 atoms): 396 to 2,240 s each on 32 vCPUs (AMD EPYC).", "def2-TZVPD single points in PySCF, in four functionals in SMD water, and in ωB97M-V also in C-PCM and a vacuum, 5 runs (38 atoms): 1,111 to 1,466 s each on 16 vCPUs (AMD EPYC, Intel Xeon).", "search by a learned potential (OrbMol-v2) plus a model of solvation, 5 runs (15 to 24 atoms): 33 to 351 s each on 16 vCPUs (AMD EPYC, Intel Xeon).", "relaxation of the lowest candidates by B3LYP-D4 in C-PCM water, in PySCF, 4 runs (3 to 15 atoms): 17 to 277 s each on 4 vCPUs (AMD EPYC, Intel Xeon).", "vibrations by B3LYP-D4 in C-PCM water, in PySCF, 4 runs (3 to 15 atoms): 7 to 371 s each on 4 vCPUs (AMD EPYC, Intel Xeon).", "def2-TZVPD single points in PySCF, in four functionals in SMD water, and in ωB97M-V also in C-PCM and a vacuum, 6 runs (3 to 24 atoms): 18 to 795 s each on 4 vCPUs (AMD EPYC, Intel Xeon).", "search by a learned potential (OrbMol-v2) plus a model of solvation, 2 runs (3 to 4 atoms): 10 to 60 s each on 4 vCPUs (AMD EPYC)."]}